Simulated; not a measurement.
{"formula": "Tl2Ge2S5", "space_group": "C2/c", "property": "Bader charges", "method": {"name": "r²SCAN+rVV10, with Bader's analysis of the density", "program": "our DFT code", "known_error": "In our tests on over 100 crystals, our DFT code's and VASP's mean charges of an element differed by 0.01 e in the median, and by about 0.3 e at most, in perchlorates, where our DFT code's match a calculation with all the electrons."}, "notes": ["Sites are numbered by element in the order of the structure's list, and are given only where an element's atoms differ by 0.05 e or more.", "A Bader charge is not an oxidation state: in a salt it's usually smaller, and in an alloy it also counts how the atoms share the space.", "Our own script averages the atoms' charges, and gives any maximum of the density on a bond between two like atoms of a non-metal or metalloid to those atoms.", "The values leave out spin–orbit coupling.", "The remaining notes are on the crystal's structure and ground state.", "The gap in r²SCAN+rVV10 is typically 20 to 30% too narrow, by our tests."], "caution": "The crystal's structure or ground state is in some doubt; see the notes after the results.", "structure": {"cell": {"a": 14.975, "b": 14.955, "c": 8.754, "beta": 107.13}, "sites": [["Tl", "8f", 0.1375, 0.0637, 0.1087], ["Tl", "8f", 0.1705, 0.3697, 0.394], ["Ge", "8f", 0.0678, 0.2027, 0.6125], ["Ge", "8f", 0.1076, 0.3736, 0.9104], ["S", "4e", 0, 0.5368, 0.25], ["S", "4e", 0, 0.8894, 0.25], ["S", "8f", 0.0438, 0.2849, 0.0554], ["S", "8f", 0.1205, 0.1221, 0.4572], ["S", "8f", 0.18, 0.2873, 0.7714], ["S", "8f", 0.2139, 0.4535, 0.0718]], "relaxed_in": "r²SCAN+rVV10", "starting_structure": "a measured one from the Crystallography Open Database"}, "values": {"mean_charges_e": {"Tl": 0.65, "Ge": 1.41, "S": -0.83}, "charges_of_unlike_sites_e": {"S1": -0.78, "S2": -0.81, "S3": -0.79, "S4": -0.87, "S5": -0.79, "S6": -0.88}, "mean_basin_volumes_Å3": {"Tl": 30.3, "Ge": 12.6, "S": 29.7}}, "ground_state": {"method": "r²SCAN+rVV10", "program": "our DFT code", "energy_above_hull_meV_per_atom": 0, "magnetic_order": "none"}, "notes_on_the_results": {"notes": ["The remaining notes are on the crystal's structure and ground state.", "Learned potentials relaxed some other structures of this formula and put them higher, and DFT didn't calculate them, so one may still be lower."]}, "run_times": {"this_property": ["Our DFT code, r²SCAN+rVV10 single point with Bader charges (36 atoms, 45 k-points): 40 s on 16 vCPUs (AMD EPYC)."]}}